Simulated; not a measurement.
{"material": "amorphous Sr₀.₈Al₀.₂O₀.₈N₀.₂ on 4H-SiC", "family": "amorphous insulators on GaN and silicon carbide", "design": {"channel": "4H-SiC", "host": "Sr", "guest": "Al", "share": 0.2, "nitrogen": 0.2}, "what": "band alignment of amorphous Sr₀.₈Al₀.₂O₀.₈N₀.₂ on 4H-SiC(0001)", "method": "The line-up is the mean of 10 stacks in r²SCAN, and the insulator's edges are the median of 5 vibrating cells in dielectric-dependent PBE0. All were quenched with the learned potential PET-MAD. The channel's edges are HSE06's, with spin–orbit coupling. The code is our DFT code, but for the channel's lattice and spin–orbit shift and the permittivity, which are VASP's. The interfaces are abrupt, with no interlayer. A stack has a gap if r²SCAN gives it over 0.3 eV at its one k-point. The others are averaged in, and the barriers are unsound if they are the majority. The optical permittivity is from r²SCAN in VASP.", "check_against_measurements": {"summary": "Barriers for holes were compared with 18 photoemission values from three groups, mostly of simple oxides on GaN. A change of insulator within one group's values was 0.63 eV off, against 1.03 eV for predicting no change, but among the metal oxides alone it was hardly better than predicting no change. Barriers for electrons failed the same check (1.6 eV off, no better than no change), and oxynitrides, the interface's own dipole and the other properties are unchecked.", "properties": {"barrier for holes": {"bar": "missed, with an error in a change of 0.63 eV, where 0.5 was allowed and predicting no change gives 1.03", "least_change_taken_as_resolved": "0.65 eV"}}, "failed": {"barrier for electrons": "an error in a change of 1.63 eV, against a bar of 0.50 and 1.60 for predicting no change"}}, "known_limit": "Against 12 measured cases on GaN and SiC, ten of this method's conduction edges were within about 0.8 eV, as often high as low. MgO's was about 3 eV too low, and that of an oxide of Al and Ti 1.5 eV too high. So a change in the barrier for electrons between insulators was no better than predicting none.", "caveats": ["By our own rule, a cell is partly crystallised if its cations' strongest Bragg peak is over half a perfect crystal's. Glassy ones have 0.15 to 0.4 of it, and some lie between.", "The hybrid's gaps of these glasses can miss those of real films by about 2 eV either way. Silica's is 9.9 eV against a measured 8.9 (Afanas'ev and Stesmans, 2000), and MgO's barriers on GaN are 2.3 eV for holes and 0.1 for electrons, against a measured 1.2 and 2.8 (Supardan and colleagues, 2019)."], "percent_of_stacks_with_a_gap": 70.0, "channel_gap_ev": 3.137, "values": {"electron_barrier_ev": -0.573, "hole_barrier_ev": 0.049, "insulator_gap_ev": 2.614}, "standard_errors_of_sampling": {"electron_barrier_ev": 0.162, "hole_barrier_ev": 0.166, "insulator_gap_ev": 0.182}, "partly_crystallised_but_counted_with_the_rest": {"stacks": "0 of 10", "cells_of_the_glass": "0 of 5"}, "definitions": "The barrier for holes is the channel's valence edge less the insulator's, and that for electrons is the insulator's conduction edge less the channel's. By our own rule, the glass's valence edge passes over one filled level for every 20 anions, which in oxides usually puts it 0.2 to 0.7 eV under the highest, and with nitrogen can put it further. Its conduction edge passes over up to as many empty levels that are spread over fewer than ten atoms.", "run_times": ["r²SCAN and HSE06 on the channel's crystal in our DFT code (8 atoms): 8 s on 16 vCPUs (Intel Xeon).", "melt, quench and vibrations of the glass with PET-MAD, 6 runs (110 atoms): 1,805 to 2,743 s each on 4 vCPUs (AMD EPYC).", "r²SCAN relaxation of the glass in our DFT code, 5 runs (110 atoms): 132 to 558 s each on 16 vCPUs (AMD EPYC, Intel Xeon).", "levels of the glass in our DFT code, once with HSE06 and twice with dielectric-dependent PBE0, 5 runs (110 atoms): 309 to 393 s each on 16 vCPUs (AMD EPYC).", "r²SCAN relaxation of the glass in our DFT code, with no result: 374 s on 16 vCPUs (Intel Xeon).", "melt and quench of the insulator on the channel with PET-MAD, 10 runs (279 atoms): 952 to 2,575 s each on 16 vCPUs (AMD EPYC).", "r²SCAN relaxation of the stack in our DFT code, 10 runs (375 atoms): 271 to 1,254 s each on 16 vCPUs (AMD EPYC, Intel Xeon)."]}